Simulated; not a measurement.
{"formula": "Re2P", "space_group": "Pnma", "property": "relaxed structure and ground state", "method": {"name": "r²SCAN+D4", "program": "dft", "in_general": "The crystal is relaxed with density functional theory in a plane-wave PAW code, using r²SCAN+D4, with spin. That is r²SCAN, a meta-GGA functional, with the D4 correction for dispersion forces. DFT starts from a learned potential's guess (PET-MAD or PET-OMat) where that lies near the starting structure, and from the starting structure too where the guess goes far. A few collinear magnetic orders are tried wherever a moment survives, and the relaxation keeps the starting symmetry unless such an order lowers it. All this is at 0 K, for perfectly ordered crystals, without zero-point energy, spin–orbit coupling or a Hubbard U. D4 adds an attraction between pairs of atoms, whose strength goes by their elements, their numbers of neighbours and their estimated charges, and a term for triples. For many elements the pairs' strength can change abruptly with the number of neighbours, which put steps of up to 40 meV per atom in the energies of their measured crystals as we scaled the cells. Such steps turned up with Be, Na, Mg, K, Ca, Cr, Mn, Fe, Co, Ni, Rb, Sr, Tc, Ru, Pd, In, Sn, Cs, Ba, Eu, Re, Os, Tl and Pb, though seldom with some of them. Smaller ones, of up to about 7 meV per atom, also turned up with some of the other elements, most often Mo and W."}, "notes": ["The dispersion term of r²SCAN+D4 can change abruptly with an atom's number of neighbours. As we scaled measured crystals' cells, this put steps of up to 10 meV per atom in the energies of some with Re. We didn't check this crystal or its elements' references for such a step. One could make its cell and energy wrong."], "values": {"volume_Å3_per_atom": 13.55, "density_g_per_cm3": 16.48, "formation_energy_eV_per_atom": -0.338, "band_gap_eV": 0.0, "magnetic_order": "none"}, "structure": {"cell": {"a": 5.519, "b": 2.938, "c": 10.026}, "sites": [["Re", "4c", 0.1462, 0.25, 0.2134], ["Re", "4c", 0.1751, 0.25, 0.9354], ["P", "4c", 0.0987, 0.25, 0.602]], "relaxed_in": "r²SCAN+D4", "starting_structure": "a measured one from the Crystallography Open Database", "before_relaxation": {"space_group": "Pnma", "cell": {"a": 5.54, "b": 2.939, "c": 10.04}, "sites": [["Re", "4c", 0.148, 0.25, 0.215], ["Re", "4c", 0.1705, 0.25, 0.9345], ["P", "4c", 0.105, 0.25, 0.61]]}}, "measured": ["Measured at an unlisted temperature: a = 5.540 Å, b = 2.939 Å and c = 10.040 Å (Wyckoff, Crystal Structures, volume 1, 1963; COD 9009204). The relaxed volume is 0.6% smaller. In the measured cell, the relaxed fractional coordinates put every atom within 0.09 Å of its measured place."], "notes_on_the_results": {"notes": ["Relaxed Re₂P: space group Pnma, 12 atoms in the primitive cell, 13.55 Å³ per atom, 16.48 g/cm³", "Neighbours: Re1 has 4 P (2 at 2.32 and 2 at 2.72 Å, the nearest two 79° apart) and 9 Re at 2.74 to 2.94 Å. Re2 has 3 P (1 at 2.37 and 2 at 2.55 Å) and 9 Re at 2.74 to 2.94 Å [1 more P at 3.20 Å]. P has 7 Re at 2.32 to 2.72 Å and 2 P at 2.74 Å.", "Formation energy: −0.338 eV per atom, from hcp Re (space group P6_3/mmc) and black P (space group Cmce; measured enthalpies usually start from red P or else from white P, which lies higher).", "Magnetism: no moments. No lower state came from starting with parallel spins.", "Band gap (r²SCAN+D4): none, so it is a metal. The density of states at the Fermi level, averaged over about 0.1 eV, is 0.42 per eV per atom."]}, "run_times": {"this_calculation": ["r²SCAN+D4 single point, 5 runs (12 atoms): from 11 s (60 k-points, spin-polarised) to 28 s (546 k-points) on 4 vCPUs (AMD EPYC), summing to 85 s.", "r²SCAN+D4 relaxation (12 atoms, 240 k-points, 8 steps): 7 s on 16 vCPUs (AMD EPYC).", "r²SCAN+D4 single point with band energies (12 atoms, 270 k-points, bands at 255 k-points): 13 s on 16 vCPUs (AMD EPYC).", "Together these used 11 vCPU-minutes."]}}